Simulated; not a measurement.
{"formula": "HoNi5Si3", "space_group": "Pnma", "property": "orbital make-up of the electronic states", "method": {"name": "r²SCAN, with Löwdin's projections of the states", "program": "our DFT code", "known_error": "In our tests on 61 crystals, our DFT code and VASP agreed within 0.05 eV on a centre and 1 point on a share nine times in ten, but another choice of orbitals often changes a share by 10 to 60% of itself, and typically moves a centre by 0.1 eV, or by 0.3 for an early metal's d and 0.7 for a metal's p."}, "notes": ["Our DFT code projects the states on free atoms' orbitals, made orthogonal by Löwdin's method, and our own script averages over energy, so counts and shares are approximate.", "A shell's centre is the mean energy of the middle 80% of its filled states, over all its element's atoms, and its marks are the means around their 10% and 90% points. Its count includes its share of the bonds, so a formally empty shell has one too.", "Energies are from the Fermi level, and states are counted down to −12 eV, or −17 for Ho 5d and Si 3p. A shell may have gaps between its marks, so its centre is a mean and needn't be a level. Weight in a distant band can pull a mark far out, and the centre too.", "Densities of states are of both spins, and are converged to about 5%, except beside narrow peaks and in dips. Those at the Fermi level are averaged over about 0.1 eV, so beside a steep edge they take in its tail.", "The rest of the states lies in shells that aren't named, such as most elements' outer s, or in no orbital, as between the atoms. Most metals' empty p shells aren't projected on, so their neighbours' counts and shares take in part of that weight.", "The d shell of Ho is wide enough to take in part of the neighbours' states, so its weight in the filled states and at the Fermi level can be too high.", "The remaining notes are on the crystal's structure and ground state.", "Ho is calculated as trivalent, with its 4f electrons held in the core, so their moment and levels are left out. Its PAW file is pslibrary's, regenerated with an added f projector that was set by agreement with VASP."], "values": {"filled_shells": {"Ho 5d": {"electrons_per_atom": 2.4, "centre_eV": -3.22, "lower_mark_eV": -8.1, "upper_mark_eV": -0.5}, "Ni 3d": {"electrons_per_atom": 8.9, "centre_eV": -2.41, "lower_mark_eV": -4.2, "upper_mark_eV": -1.1}, "Si 3p": {"electrons_per_atom": 3.1, "centre_eV": -4.19, "lower_mark_eV": -6.8, "upper_mark_eV": -1.2}}, "states_at_the_fermi_level_per_eV_per_atom": 0.43, "mean_states_per_eV_per_atom_in_ranges_from_the_fermi_level": {"−1.5 to 0 eV": 0.78, "−0.3 to 0 eV": 0.48, "0 to 0.3 eV": 0.47, "0 to 1.5 eV": 0.38}, "shares_at_the_fermi_level_percent": {"Ni 3d": 56, "Si 3p": 22, "Ho 5d": 13, "the rest": 9}, "states_at_the_fermi_level_per_eV_per_atom_of_its_element": {"Ho 5d": 0.52, "Ni 3d": 0.44, "Si 3p": 0.29}}, "structure": {"cell": {"a": 18.533, "b": 3.755, "c": 6.567}, "sites": [["Ho", "4c", 0.1439, 0.25, 0.1232], ["Ni", "4c", 0.0154, 0.25, 0.3848], ["Ni", "4c", 0.1152, 0.25, 0.6448], ["Ni", "4c", 0.2934, 0.25, 0.9314], ["Ni", "4c", 0.3006, 0.25, 0.3158], ["Ni", "4c", 0.4945, 0.25, 0.6342], ["Si", "4c", 0.2375, 0.25, 0.6226], ["Si", "4c", 0.414, 0.25, 0.92], ["Si", "4c", 0.426, 0.25, 0.3443]], "relaxed_in": "r²SCAN", "starting_structure": "a calculated one from the Materials Project"}, "ground_state": {"method": "r²SCAN", "program": "our DFT code", "energy_above_hull_meV_per_atom": 0, "magnetic_order_without_4f_moments": "none"}, "notes_on_the_results": {"notes": ["Within 1.5 eV of the Fermi level the density of states, per eV and atom and averaged over about 0.1 eV, is highest (1.89) at the lower end of that range. Within 1.5 eV of the Fermi level it is lowest (0.22) at the upper end of that range."]}, "run_times": {"this_property": ["Our DFT code, r²SCAN single point with density of states (36 atoms, 180 k-points, 720-point k-mesh for the density of states): 3.0 min on 16 vCPUs (AMD EPYC)."]}}